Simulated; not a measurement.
{"formula": "CoPd3Pt4", "space_group": "I4/mmm", "property": "electric field gradients and quadrupole couplings", "method": {"name": "r²SCAN", "program": "our DFT code", "known_error": "These runs use our DFT code's usual PAW data, as the ground state did."}, "notes": ["The gradients are for atoms at rest. Vzz is the tensor's principal value of largest size. A coupling is the size of eQVzz/h, for the isotope's tabulated quadrupole moment Q (Stone, IAEA, INDC(NDS)-0833, 2021). A site's number counts its element's sites in the structure's order.", "Spin–orbit coupling is left out, which can move the gradients at and beside Pt. In our tests it moved some heavy elements' by next to nothing, and Bi's in Bi₂Se₃ by over half.", "We haven't compared a gradient at Pt with measurement, so the known error doesn't cover it.", "The gradients are those of the magnetic state, whose order, uneven filling of the orbitals or slight distortion can give a site a gradient or an asymmetry that the structure's symmetry forbids. Where it makes a site's atoms differ, the largest is given. An NQR line leaves out the hyperfine field of that order, which would split it.", "The remaining notes are on the crystal's structure and ground state.", "r²SCAN puts the magnetic metals Cr, Fe and Co too low in energy beside many of their compounds, so one that has been made can seem unstable, most of all where that element is among its competing phases.", "r²SCAN can give a metal moments that are too large, or that the real one lacks, and can choose the wrong order."], "caution": "Some of these results are doubtful; see the notes after them.", "structure": {"cell": {"a": 3.877, "c": 15.713}, "sites": [["Co", "2a", 0, 0, 0], ["Pd", "2b", 0, 0, 0.5], ["Pd", "4e", 0, 0, 0.2519], ["Pt", "8g", 0, 0.5, 0.1212]], "relaxed_in": "r²SCAN", "starting_structure": "a calculated one from the Alexandria database"}, "values": {"sites": {"Co": {"Vzz_1e21_V_per_m2": -4.32, "asymmetry": 0.0, "isotope": "59Co", "quadrupole_coupling_size_MHz": 43.9, "highest_NQR_line_MHz": 9.41}, "Pd1": {"Vzz_1e21_V_per_m2": -1.48, "asymmetry": 0.0, "isotope": "105Pd", "quadrupole_coupling_size_MHz": 23.6, "highest_NQR_line_MHz": 7.08}, "Pd2": {"Vzz_1e21_V_per_m2": 0.1, "asymmetry": 0.0, "isotope": "105Pd", "quadrupole_coupling_size_MHz": 1.64, "highest_NQR_line_MHz": 0.493}, "Pt": {"Vzz_1e21_V_per_m2": -1.52, "asymmetry": 0.45, "Vzz_axis": "at right angles to c"}}}, "ground_state": {"method": "r²SCAN", "program": "our DFT code", "energy_above_hull_meV_per_atom": 10, "magnetic_order": "ferromagnetic"}, "notes_on_the_results": {"notes": ["The gradient at Pd1, Pd2 and Pt is what is left of large parts that cancel. In our repeats of gradients over 0.3 × 10²¹ V/m² that passed our other checks, our DFT code's and VASP's sizes differed by over a quarter at 3 of 36 sites of Pd.", "At Co, Pd1 and Pd2, a coarser mesh of k-points may change the gradient by up to a quarter, or by 0.04 × 10²¹ V/m² where it is small."]}, "run_times": {"this_property": ["Our DFT code, r²SCAN single point with electric field gradients (8 atoms, 3,456 k-points, spin-polarised): 1.8 min on 16 vCPUs (Intel Xeon).", "Our DFT code, r²SCAN single point with electric field gradients on a coarser k-mesh as a check (8 atoms, 1,600 k-points, spin-polarised): 5.0 min on 4 vCPUs (Intel Xeon).", "Together these used 49 vCPU-minutes."]}}